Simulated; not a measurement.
{"material": "amorphous Fe₇₅.₈B₂₂Nb₂Ag₀.₂", "nominal_atomic_percent": {"Ag": 0.2, "B": 22.0, "Fe": 75.8, "Nb": 2.0}, "how_its_cells_were_made": "The learned potential PET-OMat-S 1.0 cooled 4 melts of about 99 atoms (starting temperature 2300 to 2700 K) at 63 to 73 K/ps, with its pressure corrected to DFT's, to 45% of their starting temperature, and then to 300 K in a few ps. VASP, in r²SCAN at one k-point, with collinear spin from a ferromagnetic start, then relaxed each glass's atoms and volume at 0 K. So fast a quench leaves more disorder than a real glass has, and the composition may really crystallise or unmix.", "cell": "Number 3 of 4. One cell's values scatter about the glass's.", "atoms_in_the_cell": {"B": 22, "Fe": 76, "Nb": 2}, "structure": {"method": "A learned potential's quench, relaxed in r²SCAN by VASP.", "cubic_cell_side_angstrom": 10.176, "positions_angstrom": {"B": [[1.53, 9.63, 4.78], [7.1, 5.35, 0.46], [3.72, 8.94, 1.23], [3.99, 8.77, 6.76], [3.87, 8.42, 2.91], [5.48, 8.44, 3.7], [5.33, 6.0, 5.59], [7.17, 8.63, 0.69], [8.98, 0.42, 2.35], [3.91, 2.68, 5.91], [9.12, 6.62, 5.37], [8.9, 2.88, 3.58], [0.98, 8.52, 1.85], [7.66, 3.05, 4.69], [1.77, 5.49, 7.07], [1.12, 2.8, 9.01], [3.27, 8.16, 8.23], [1.58, 1.21, 9.75], [6.94, 7.6, 7.85], [1.06, 5.25, 1.37], [5.69, 0.68, 8.28], [4.05, 4.14, 3.46]], "Fe": [[7.33, 0.72, 0.92], [5.31, 5.46, 1.82], [4.57, 0.54, 6.4], [3.75, 9.26, 4.76], [8.79, 7.92, 7.15], [2.32, 5.21, 3.11], [9.27, 4.92, 0.58], [2.3, 1.21, 5.58], [2.22, 3.3, 4.57], [8.64, 7.16, 9.49], [6.89, 6.66, 3.87], [3.01, 7.03, 6.16], [4.37, 1.87, 4.07], [9.47, 1.26, 9.68], [7.1, 9.93, 6.7], [6.24, 7.06, 9.78], [7.76, 6.85, 1.59], [7.89, 3.78, 6.62], [9.38, 3.43, 8.62], [8.21, 8.52, 4.91], [9.28, 8.97, 0.93], [0.74, 0.47, 1.31], [3.34, 5.19, 8.34], [7.69, 4.5, 2.51], [1.32, 7.22, 8.17], [3.42, 0.39, 8.54], [9.0, 2.36, 1.64], [5.47, 7.8, 1.77], [7.29, 6.14, 6.25], [4.29, 6.54, 3.87], [3.57, 4.82, 5.68], [2.08, 8.99, 9.98], [2.02, 9.3, 6.9], [4.41, 2.55, 7.84], [8.71, 4.85, 4.63], [6.89, 2.47, 8.4], [10.08, 9.28, 3.47], [5.34, 9.58, 0.11], [4.97, 0.23, 2.4], [1.15, 4.94, 9.26], [7.63, 9.56, 9.02], [10.16, 9.32, 8.62], [5.6, 4.32, 6.95], [1.97, 7.71, 3.9], [4.88, 3.05, 1.8], [10.03, 0.02, 5.88], [1.0, 5.5, 5.13], [3.09, 4.91, 0.74], [6.15, 0.06, 4.54], [7.21, 3.3, 0.43], [2.63, 2.42, 2.47], [5.3, 1.75, 10.07], [8.37, 0.94, 4.43], [2.62, 7.17, 1.73], [0.48, 1.54, 3.49], [3.07, 2.88, 9.67], [0.63, 7.03, 0.32], [5.93, 4.31, 4.4], [6.26, 2.14, 5.88], [0.98, 3.08, 0.87], [5.33, 8.86, 8.16], [1.03, 1.24, 7.72], [2.38, 9.93, 2.84], [8.68, 1.32, 7.35], [1.97, 3.43, 7.12], [5.11, 6.54, 7.64], [0.24, 4.06, 2.97], [5.29, 4.46, 9.58], [6.77, 2.03, 2.98], [9.76, 5.48, 7.16], [5.72, 8.08, 5.78], [3.89, 7.08, 9.9], [7.46, 5.22, 8.51], [0.49, 7.86, 5.7], [3.22, 0.84, 0.79], [7.46, 9.13, 2.76]], "Nb": [[9.88, 6.72, 2.94], [10.07, 2.87, 5.67]]}}, "density": {"method": "The volume that VASP's r²SCAN gave after the learned potential's quench.", "known_error": "Against 31 measured amorphous metals it was 3% high on average, and its root-mean-square error in a change was 9%.", "g_per_cm3": 7.36}}